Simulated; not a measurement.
{"series": "Loss of NCMe from MCp(CO)(NCMe) as a neutral molecule, in the gas", "what_changes": "the central atom, M", "about": "These values are gathered from the members' own records, and the series may have further members that aren't given here. A pair of members is compared in the methods that have both. The methods disagree on it if two put it in opposite orders, each by more than any stated margin, and it's otherwise too close to tell if one is within that margin. Signs are counted likewise. A percentage is null where the mean size is within the margin. Agreement between methods doesn't show that they're right.", "quantities": [{"quantity": "the reaction's enthalpy at 298 K, in kJ/mol", "methods_and_checks": ["Single points, in Gaussian bases, on PBE0-D3(BJ) structures, with shared vibrational and spin–orbit terms. CCSD(T) is in a triple-zeta basis, with MP2's correction to quadruple zeta. A member may never have been made. The check that follows covers only the members that are marked as within it. On 25 measured binding enthalpies of neutral ligands (mostly CO on transition metals, and amines and ethers on group 13), ωB97M-V is off by a mean of 13 kJ/mol (12%), and misses the marks that were set beforehand."], "members": [{"member": "CoCp(CO)(NCMe)", "note": "It's within the check. ωB97M-V's reaction energy is 56 kJ/mol below CCSD(T)'s 99 (both electronic), so the main value is unsure. In ωB97M-V the triplet of CoCp(CO)(NCMe) is only 2 kJ/mol higher, which is too little to be sure of its spin. CCSD(T) is unsure for CoCp(CO)(NCMe), whose T1 diagnostic is 0.041. CCSD(T) is unsure for CoCp(CO), whose T1 diagnostic is 0.040. Its own record has more doubts.", "ωB97M-V": 34.8, "PBE0-D3(BJ)": 44.8, "r²SCAN-D4": 87.9, "ωB97M(2)": 184.2, "CCSD(T)": 91.2}, {"member": "RhCp(CO)(NCMe)", "note": "The DFT code warned of RhCp(CO) in r²SCAN-D4 (changed spin), so that method's value is less sure. In ωB97M-V the triplet of RhCp(CO) is only 9 kJ/mol higher, which is too little to be sure of its spin.", "ωB97M-V": 122.0, "PBE0-D3(BJ)": 136.7, "r²SCAN-D4": 144.0, "ωB97M(2)": 143.1, "CCSD(T)": 135.8}, {"member": "IrCp(CO)(NCMe)", "note": "In ωB97M-V the broken-symmetry singlet (a mixture of spins, with ⟨S²⟩ = 0.63 in ωB97M-V) of IrCp(CO) is only 8 kJ/mol higher, which is too little to be sure of its spin.", "ωB97M-V": 146.7, "PBE0-D3(BJ)": 163.0, "r²SCAN-D4": 158.8, "ωB97M(2)": 172.1, "CCSD(T)": 161.1}], "agreement": {"margin": 4.0, "all methods": {"on_each_member's_sign": {"agree": 3, "disagree": 0}, "on_each_pair's_order": {"agree": 1, "disagree": 2}}, "PBE0-D3(BJ) against ωB97M-V": {"on_each_member's_sign": {"agree": 3, "disagree": 0}, "on_each_pair's_order": {"agree": 3, "disagree": 0}, "mean_difference": 13.7, "mean_absolute_difference_as_percent_of_the_mean_size": 13.5, "mean_absolute_difference_in_changes_between_members_as_percent_of_their_mean_size": 5.6}, "r²SCAN-D4 against ωB97M-V": {"on_each_member's_sign": {"agree": 3, "disagree": 0}, "on_each_pair's_order": {"agree": 3, "disagree": 0}, "mean_difference": 29.1, "mean_absolute_difference_as_percent_of_the_mean_size": 28.7, "mean_absolute_difference_in_changes_between_members_as_percent_of_their_mean_size": 36.6}, "ωB97M(2) against ωB97M-V": {"on_each_member's_sign": {"agree": 3, "disagree": 0}, "on_each_pair's_order": {"agree": 1, "disagree": 2}, "mean_difference": 65.3, "mean_absolute_difference_as_percent_of_the_mean_size": 64.5, "mean_absolute_difference_in_changes_between_members_as_percent_of_their_mean_size": 114.7}, "CCSD(T) against ωB97M-V": {"on_each_member's_sign": {"agree": 3, "disagree": 0}, "on_each_pair's_order": {"agree": 3, "disagree": 0}, "mean_difference": 28.2, "mean_absolute_difference_as_percent_of_the_mean_size": 27.9, "mean_absolute_difference_in_changes_between_members_as_percent_of_their_mean_size": 38.1}}}, {"quantity": "the length of the bond that breaks, in Å", "methods_and_checks": ["Relaxed in PBE0-D3(BJ), in the DFT code. On 33 measured gas-phase bond lengths, PBE0-D3(BJ) is off by a mean of 0.009 Å (0.5%), and passes the marks that were set beforehand."], "members": [{"member": "CoCp(CO)(NCMe)", "PBE0-D3(BJ)": 1.818}, {"member": "RhCp(CO)(NCMe)", "PBE0-D3(BJ)": 1.976}, {"member": "IrCp(CO)(NCMe)", "PBE0-D3(BJ)": 1.947}]}]}